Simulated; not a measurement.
{"formula": "Y5Pt2Au", "space_group": "I4/mcm", "property": "Mössbauer parameters", "of": {"nucleus": "197Au"}, "method": {"name": "r²SCAN", "program": "dft", "known_error": "Those of linear gold(I) were 11 to 38% too small, and those of square-planar gold(III) up to 1.9 mm/s off, most of all where the measured one is near zero. These runs use the DFT code's usual PAW data, as the ground state did."}, "notes": ["The hyperfine field rests on the calculated magnetic order, leaves out its orbital and dipolar parts, which can be as large, and isn't given as a value. It has hardly been tested at this nucleus, and may be several times off.", "Spin–orbit coupling is left out, which can move the gradients at and beside Pt and Au. In our tests it moved some heavy elements' by next to nothing, and Bi's in Bi₂Se₃ by over half.", "The gradients are those of the magnetic state, whose order, uneven filling of the orbitals or slight distortion can give a site a gradient or an asymmetry that the structure's symmetry forbids.", "The line was fitted to shifts from −1.47 to +2.45 mm/s, so one outside that range may be further off."], "caution": "The crystal's structure or ground state is in some doubt; see the notes after the results.", "values": {"sites": {"Au": {"isomer_shift_mm_per_s": null, "quadrupole_splitting_mm_per_s": 0.72, "Vzz_1e21_V_per_m2": 6.77, "asymmetry": 0, "Vzz_axis": "along c (towards a neighbouring Y)", "contact_hyperfine_field_T": null}}}, "structure": {"cell": {"a": 7.766, "c": 13.163}, "sites": [["Y", "4c", 0, 0, 0], ["Y", "16l", 0.1616, 0.6616, 0.1412], ["Pt", "8h", 0.3638, 0.8638, 0], ["Au", "4a", 0, 0, 0.25]], "relaxed_in": "r²SCAN", "starting_structure": "a calculated one from the Alexandria database"}, "ground_state": {"method": "r²SCAN", "program": "dft", "energy_above_hull_meV_per_atom": 25, "magnetic_order": "ferromagnetic", "kind_of_order_is_decided_in_this_method": false}, "notes_on_the_results": {"notes": ["The parameters are for atoms at rest. Velocities are for the γ ray of 77.3 keV. The splitting has the sign of eQVzz, for the ground level's tabulated quadrupole moment Q of +547 mb (Stone, IAEA, INDC(NDS)-0833, 2021).", "At Au the isomer shift comes out as +5.33 mm/s.", "At Au the calculation gives a contact hyperfine field of −5.4 T, counted as positive along the crystal's net spin moment.", "By Löwdin's projections in the DFT code, Au's d orbitals hold 9.59 electrons, and dxy + dx²−y² − (dxz + dyz)/2 − dz² is 0.00, with z along the axis of Vzz. These counts move charge from anions to cations, so they compare only between sites with like neighbours, and to about 0.03 electron. A positive imbalance makes Vzz more positive, but uneven p orbitals, which aren't counted, often outweigh it.", "The isomer shift is against a source in Pt, from the density at the nucleus by a straight line that is fitted to the measured shifts of 12 sites. It misses those by nearly a fifth of their range, so the shift isn't given as a value.", "The remaining notes are on the crystal's structure and ground state.", "The magnetic order is undecided, since a rougher run with opposed spins, which are slight within the atomic spheres, ended near or below parallel spins and wasn't followed up. DFT often gives a metal weak moments that the real one lacks, so this one's may not be real."]}, "run_times": {"this_property": ["r²SCAN single point with electric field gradients (16 atoms, 8×8×8 k-mesh, spin-polarised): 3.8 min on 16 vCPUs (Intel Xeon).", "r²SCAN single point with electric field gradients on a coarser k-mesh as a check (16 atoms, 245 k-points, spin-polarised): 5.8 min on 4 vCPUs (Intel Xeon).", "r²SCAN single point (16 atoms, 245 k-points, spin-polarised): 30 s on 16 vCPUs (AMD EPYC).", "Together these used 91 vCPU-minutes."]}}